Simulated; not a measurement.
{"formula": "Mg6InGa5", "space_group": "Immm", "property": "optical response and colour of a metal", "method": {"name": "r²SCAN", "program": "dft", "known_error": "In our tests on 21 metals, its reflectance near 633 nm missed the measured one by 4 percentage points in the median, but by 19 to 28 in copper, TiN and AuAl₂, and in an earlier test by 38 in VN."}, "notes": ["The spectrum is that of independent particles, without local fields or spin–orbit coupling. The free electrons' damping isn't calculated, but taken as 0.1 eV. The transitions between bands are smeared by 0.1 eV, and their lifetimes, which would smooth peaks and dips, are left out.", "A reflectance is a flat surface's at normal incidence, and the colour is that of its mirror reflection in daylight. They and ε are means over polarisations. The film is free-standing and has that mean ε, and the sunlight is AM1.5G. The sphere is far smaller than the wavelength, and a value for a range is a mean over photon energy. The dip is the lowest clear local minimum from 390 to 750 nm, and its place is only rough.", "The lowest plasmon is taken as the first energy at which ε₁ rises through zero with an ε₂ under 2, or under 5 if that zero is sharp. The strongest peak of energy loss can lie far higher. Over 8 eV ε₁ often grazes zero, so the plasmon can be many eV wide, and another zero could have counted. Its energy hasn't been tested against measurement."], "structure": {"cell": {"a": 4.33, "b": 8.198, "c": 12.965}, "sites": [["Mg", "4g", 0, 0.2685, 0], ["Mg", "8l", 0, 0.2401, 0.3312], ["In", "2b", 0, 0.5, 0.5], ["Ga", "2c", 0.5, 0.5, 0], ["Ga", "4i", 0, 0, 0.1643], ["Ga", "4j", 0.5, 0, 0.3257]], "relaxed_in": "r²SCAN", "starting_structure": "a calculated one from the Alexandria database"}, "values": {"unscreened_plasma_energy_of_free_electrons_eV": 9.02, "least_unscreened_plasma_energy_over_polarisations_eV": 8.34, "polarisation_of_plasmon_and_onset": "along c", "lowest_plasmon_eV": 12.85, "interband_onset_eV": null, "reflectance_percent": {"450 nm": 79, "550 nm": 69, "633 nm": 76, "650 nm": 75}, "permittivity_at_633_nm": {"ε1": -9.6, "ε2": 18}, "dip_in_reflectance": {"wavelength_nm": 560, "reflectance_percent": 69}, "interband_ε2": {"0.5 eV": 31, "0.75 eV": 11, "1 eV": 38, "1.25 eV": 25, "1.5 eV": 11, "2 eV": 20, "3 eV": 12, "5 eV": 1.8}, "plasmonic_quality_−ε1/ε2_at_633_nm": 0.55, "colour_CIELAB": {"L*": 88, "a*": 4, "b*": -5, "C*": 7}, "sunlight_absorbed_by_an_opaque_piece_percent": 17, "daylight_through_a_10_nm_film_percent": 17, "width_of_hyperbolic_range_eV": 0.05, "absorption_of_a_small_sphere_in_water_um2_per_um3": {"400 to 700 nm": 8.1, "700 to 1350 nm": 2.5}, "mean_interband_ε2_from_800_to_2500_nm": 22}, "ground_state": {"method": "r²SCAN", "program": "dft", "energy_above_hull_meV_per_atom": 45, "magnetic_order": "none"}, "notes_on_the_results": {"notes": ["The free electrons' plasma energy is 9.02 eV (9.3 along a, 8.3 along b and 9.4 along c). The plasmon is given for light polarised along c, where the crystal conducts best. With the transitions between bands, the lowest plasmon lies at 12.85 eV, where that polarisation's ε₁ rises through zero and ε₂, with the free electrons' part, is 0.08. By axis, the lowest plasmons are: none under 8 eV along a, 1.76 eV along b and none under 8 eV along c.", "Up to 8 eV, the mean ε₂ of the transitions between bands has local peaks of 46 at 1.1 eV and 22 at 2.3 eV. For light polarised along c, the ε₂ of the transitions between bands is already over 1 at 0.3 eV, the lowest energy that is looked at, so no onset is given. A clear window, in which it stays under 1 just above the plasmon, is looked for only where the plasmon lies under 5 eV.", "At 633 nm, by axis, ε is −22 + 9.9i along a, 15 + 33i along b and −22 + 9.8i along c. Depending on the polarisation, it reflects 85% along a, 57% along b and 85% along c, a contrast of 28 points.", "Between 0.5 and 5 eV, a small sphere of it in water absorbs with its most prominent peak at 1.73 eV, where its cross-section for each volume is 17 μm² per μm³ and ε is −3.4 + 4.0i for the polarisation that absorbs most. By 5 eV that cross-section has risen further, to 66. The sphere's plasmon needs ε₁ near −3.5 and a small ε₂.", "From 1.83 eV to 1.88 eV the crystal is hyperbolic: ε₁ is negative for one polarisation and positive for another, and in both larger in size than ε₂. The loss matters least at 1.84 eV, where ε is −29 + 9.4i along a, 9.8 + 8.6i along b and −29 + 9.3i along c. Its lower end is set by the positive ε₁, and just beyond it ε is 7.0 + 7.1i along b. Its upper end is set by the positive ε₁, and just beyond it ε is 16 + 17i along b.", "The remaining notes are on the crystal's structure and ground state.", "The crystal's relaxation began in space group C2/m with 12 atoms in the primitive cell, and ended within 0.03 Å of the higher symmetry of space group Immm."]}, "run_times": {"this_property": ["r²SCAN single point with independent-particle optics (12 atoms, 300 k-points, 150-point k-mesh for the optics, 139 bands, k·p interpolation between the k-points): 2.7 min on 4 vCPUs (AMD EPYC)."]}}